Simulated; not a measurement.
{"formula": "C4H4O4", "space_group": "Pc", "property": "Bader charges", "method": {"name": "r²SCAN+rVV10, with Bader's analysis of the density", "program": "our DFT code", "known_error": "In our tests on over 100 crystals, our DFT code's and VASP's mean charges of an element differed by 0.01 e in the median, and by about 0.3 e at most, in perchlorates, where our DFT code's match a calculation with all the electrons."}, "notes": ["Sites are numbered by element in the order of the structure's list, and are given only where an element's atoms differ by 0.05 e or more.", "A Bader charge is not an oxidation state: in a salt it's usually smaller, and in an alloy it also counts how the atoms share the space.", "Our own script averages the atoms' charges, and gives any maximum of the density on a bond between two like atoms of a non-metal or metalloid to those atoms.", "The remaining notes are on the crystal's structure and ground state.", "In a crystal of molecules, the gap in r²SCAN+rVV10 was typically 35 to 45% narrower than by G₀W₀ in our tests."], "values": {"mean_charges_e": {"C": 0.82, "H": 0.41, "O": -1.23}, "charges_of_unlike_sites_e": {"C1": 1.67, "C2": -0.03, "C3": -0.02, "C4": 1.67, "H1": 0.67, "H2": 0.13, "H3": 0.15, "H4": 0.67}, "mean_basin_volumes_Å3": {"C": 7.7, "H": 3.2, "O": 15.9}}, "structure": {"cell": {"a": 3.523, "b": 7.389, "c": 8.367, "beta": 99.68}, "sites": [["C", "2a", 0, 0.0276, 0], ["C", "2a", 0.0904, 0.3648, 0.0477], ["C", "2a", 0.1579, 0.1909, 0.0888], ["C", "2a", 0.8434, 0.4484, 0.906], ["H", "2a", 0.0116, 0.231, 0.5074], ["H", "2a", 0.2376, 0.4655, 0.1301], ["H", "2a", 0.3534, 0.1634, 0.201], ["H", "2a", 0.6974, 0.2139, 0.8119], ["O", "2a", 0.1319, 0.1222, 0.5711], ["O", "2a", 0.6625, 0.35, 0.7875], ["O", "2a", 0.7658, 0.0291, 0.8719], ["O", "2a", 0.8057, 0.3857, 0.3991]], "relaxed_in": "r²SCAN+rVV10", "starting_structure": "a measured one from the Crystallography Open Database"}, "ground_state": {"method": "r²SCAN+rVV10", "program": "our DFT code", "energy_above_hull_meV_per_atom": 174, "magnetic_order": "none"}, "notes_on_the_results": {"notes": ["The remaining notes are on the crystal's structure and ground state.", "Its volume ends 7% smaller than in the measured structure from which it began. The calculation leaves out thermal and zero-point expansion."]}, "run_times": {"this_property": ["Our DFT code, r²SCAN+rVV10 single point with Bader charges (24 atoms, 180 k-points): 9 s on 16 vCPUs (AMD EPYC)."]}}